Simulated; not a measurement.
{"formula": "C28H26N4NiO10", "space_group": "P-1", "property": "effective masses", "method": {"name": "r²SCAN+rVV10 without spin–orbit coupling or phonons, as the bare bands' conductivity masses, averaged over each edge's carriers at 300 K", "program": "The DFT code and BoltzTraP2 26.3.1"}, "notes": ["A carrier's mass is the harmonic mean over directions.", "The distance to the next band is the least at one k-point, among the states within 0.1 eV of the edge.", "A density-of-states mass is that of one band with both spins which would hold as many carriers.", "The moments are held in their order, which a real crystal may have lost at 300 K. Another order, even of nearly the same energy, can halve or double a heavy mass.", "Values are capped at 50 mₑ. A heavier mass is only rough, and the interpolation's noise can make it far too light.", "Coordinates of k are in the reciprocal axes of the conventional cell.", "The remaining notes are on the crystal's structure and ground state.", "Without a U, the gap in r²SCAN+rVV10 of a compound with moments on an open d shell can be several times too narrow.", "r²SCAN+rVV10 can choose the wrong magnetic order, or give one to a crystal that really has none."], "caution": "Some of these results are doubtful; see the notes after them.", "structure": {"cell": {"a": 7.745, "b": 9.528, "c": 9.771, "alpha": 76.6, "beta": 71.56, "gamma": 85.95}, "sites": [["N", "2i", 0.002, 0.912, 0.2113], ["N", "2i", 0.3295, 0.8658, 0.5629], ["H", "2i", -0.0093, 0.5161, 0.1826], ["H", "2i", 0.0162, 0.7444, 0.6065], ["H", "2i", 0.195, 0.6464, 0.2648], ["H", "2i", 0.2476, 0.2986, 0.4712], ["H", "2i", 0.2487, 0.1879, 0.727], ["H", "2i", 0.2215, 0.8347, 0.8914], ["H", "2i", 0.254, 1.0005, 0.1689], ["H", "2i", 0.2307, 0.8043, 0.6448], ["H", "2i", 0.3247, 0.4811, 0.7498], ["H", "2i", 0.3557, 0.9667, 0.844], ["H", "2i", 0.3833, 0.6587, 0.8525], ["H", "2i", 0.4155, 0.2125, 0.0616], ["H", "2i", 0.4284, 0.9045, 0.5935], ["Ni", "1a", 0, 0, 0], ["C", "2i", 0.0139, 0.7925, 0.4952], ["C", "2i", 0.0604, 0.2676, 0.0866], ["C", "2i", 0.1281, 0.4788, 0.1753], ["C", "2i", 0.1338, 0.2325, 0.5474], ["C", "2i", 0.1355, 0.1705, 0.6901], ["C", "2i", 0.1448, 0.9352, 0.2521], ["C", "2i", 0.1566, 0.8787, 0.3933], ["C", "2i", 0.1897, 0.3549, 0.1199], ["C", "2i", 0.2403, 0.5506, 0.2218], ["C", "2i", 0.3195, 0.9176, 0.4271], ["C", "2i", 0.3668, 0.3062, 0.1076], ["C", "2i", 0.4156, 0.498, 0.2147], ["C", "2i", 0.4627, 0.4327, 0.7317], ["C", "2i", 0.4786, 0.3771, 0.1561], ["O", "2i", 0.107, 0.7197, 0.8475], ["O", "2i", 0.1267, 0.1834, 0.0008], ["O", "2i", 0.2597, 0.9135, 0.9268], ["O", "2i", 0.4373, 1.0001, 0.3306], ["O", "2i", 0.4955, 0.6679, 0.329]], "relaxed_in": "r²SCAN+rVV10", "starting_structure": "a measured one from the Crystallography Open Database"}, "values": {"electron_mass_mₑ": 10, "electron_masses_by_direction_mₑ": {"at 3° from c": 4.6, "at 21° from [11−1]": 19, "at 17° from [1−10]": "over 50"}, "electron_density_of_states_mass_mₑ": 8.4, "effective_density_of_conduction_states_at_300_K_per_cm3": 6.1e+20, "conduction_bottom_at": "zone-boundary point k = (0.5, 0.5, 0.5)", "distance_to_the_next_conduction_band_of_its_spin_eV": 0.02, "distance_to_the_conduction_bottom_of_the_other_spin_eV": 0.01, "hole_mass_mₑ": "over 50", "hole_masses_by_direction_mₑ": {"at 7° from [101]": "over 50", "at 16° from the normal to the ac plane": "over 50", "at 24° from [10−1]": "over 50"}, "hole_density_of_states_mass_mₑ": 12, "effective_density_of_valence_states_at_300_K_per_cm3": 1.1e+21, "valence_top_at": "near k = (0.32, 0.53, 0.34)", "distance_to_the_next_valence_band_of_its_spin_eV": 0.63, "distance_to_the_valence_top_of_the_other_spin_eV": 0.53}, "ground_state": {"method": "r²SCAN+rVV10", "program": "dft", "energy_above_hull_meV_per_atom": 183, "magnetic_order": "ferromagnetic", "kind_of_order_is_decided_in_this_method": false}, "notes_on_the_results": {"notes": ["Electrons, whose edge lies at the zone-boundary point k = (0.5, 0.5, 0.5): 4.61 mₑ at 3° from c, 18.7 at 21° from [11−1] and 52 at 17° from [1−10], with a harmonic mean of 10.4. Their density-of-states mass, that of one band with both spins which would hold as many carriers as all their valleys do, is 8.37 mₑ. At the edge's own wavevector, the next band of its spin lies 0.22 eV higher. Among the states within 0.1 eV of the edge, that vertical distance falls to about 0.02 eV. The other spin's edge lies about 0.01 eV higher.", "Holes, whose edge lies at a point near k = (0.32, 0.53, 0.34): 100 mₑ at 7° from [101], 400 at 16° from the normal to the ac plane and 950 at 24° from [10−1], with a harmonic mean of 220. Their density-of-states mass, that of one band with both spins which would hold as many carriers as all their valleys do, is 12.2 mₑ. At the edge's own wavevector, the next band of its spin lies 0.67 eV lower. Among the states within 0.1 eV of the edge, that vertical distance falls to about 0.63 eV. The other spin's edge lies about 0.53 eV lower.", "HSE06 puts the valence top at zone-boundary point k = (0.5, 0.5, 0.5), so the holes' masses may differ from these.", "The gap of these bands, 2.03 eV, is well under HSE06's, 3.60, but HSE06 can overstate the gaps of such compounds, so either may be the nearer.", "The remaining notes are on the crystal's structure and ground state.", "The magnetic order is undecided, since the lowest states are too close to rank with confidence. The spins lie 7.7 Å or more apart and hardly couple, so they would be paramagnetic at all but the lowest temperatures."], "on_the_method": {"known_error": "We have no test on magnets or on crystals of molecules or on bands as narrow as its electrons' and holes', whose masses depend strongly on the functional, and whose real carriers often hop as small polarons."}}, "run_times": {"this_property": ["r²SCAN+rVV10 single point with band energies, 5 runs (69 atoms, 72 k-points, spin-polarised): from 48 s (bands at 50 k-points) to 5.6 min (bands at 320 k-points) on 16 vCPUs, summing to 14 min.", "BoltzTraP2, band interpolation and Boltzmann transport (69 atoms, 7 bands, 293 irreducible k-points): 4 s on 4 vCPUs (AMD EPYC).", "Together these used 3.8 vCPU-hours."]}}